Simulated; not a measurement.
{"formula": "GaNbVO6", "space_group": "P4_2nm", "property": "orbital make-up of the electronic states", "method": {"name": "r²SCAN+U (U = 1 eV on V), with Löwdin's projections of the states", "program": "our DFT code", "known_error": "In our tests on eleven compounds of Cr to Ni, VASP's U, which acts on other orbitals than our DFT code's, gave the d states 1 to 9 points more of the valence edge, in one made the lowest empty state another band's, and moved the d states' centre up by up to 0.4 eV and the anion's p down by up to 0.6 in the five where those were compared, while another choice of orbitals often changes a share by 10 to 60% of itself."}, "notes": ["Our DFT code projects the states on free atoms' orbitals, made orthogonal by Löwdin's method, and our own script averages over energy, so counts and shares are approximate.", "A shell's centre is the mean energy of the middle 80% of its filled states, over all its element's atoms, and its marks are the means around their 10% and 90% points. Its count includes its share of the bonds, so a formally empty shell has one too.", "What a shell has below the lowest energy that is counted, as in the 2s bands of N, O and F, is left out, so its count can be short.", "Energies are from the valence-band top, and states are counted down to −12 eV, or −17 for Ga 4s. A shell may have gaps between its marks, so its centre is a mean and needn't be a level. Weight in a distant band can pull a mark far out, and the centre too.", "The U lowers the filled states of the shell that it acts on and raises the empty ones, so these figures depend on its size.", "The shares of the highest filled and the lowest empty state are means over any states that are degenerate with them. Those within 0.3 eV can differ, since a flatter band nearby can outweigh that state.", "The rest of the states lies in shells that aren't named, such as most elements' outer s, or in no orbital, as between the atoms. Most metals' empty p shells aren't projected on, so their neighbours' counts and shares take in part of that weight.", "The remaining notes are on the crystal's structure and ground state.", "r²SCAN+U can choose the wrong magnetic order, or give one to a crystal that really has none.", "A U can give moments to a compound with one d electron that really has none, as it does the metal SrVO₃, and VO₂, whose ions really pair."], "caution": "The crystal's structure or ground state is in some doubt; see the notes after the results.", "structure": {"cell": {"a": 4.574, "c": 9.017}, "sites": [["Ga", "2a", 0, 0, 0], ["Nb", "2a", 0, 0, 0.3384], ["V", "2a", 0, 0, 0.6692], ["O", "4c", 0.194, 0.194, 0.8304], ["O", "4c", 0.1981, 0.1981, 0.4992], ["O", "4c", 0.2065, 0.2065, 0.1662]], "relaxed_in": "r²SCAN+U (U = 1 eV on V)", "starting_structure": "a calculated one from the Alexandria database"}, "values": {"filled_shells": {"Ga 4s": {"electrons_per_atom": 0.5, "centre_eV": -6.66, "lower_mark_eV": -7.4, "upper_mark_eV": -3.2}, "Ga 4p": {"electrons_per_atom": 0.7, "centre_eV": -4.82, "lower_mark_eV": -6.1, "upper_mark_eV": -2.4}, "Nb 4d": {"electrons_per_atom": 2.4, "centre_eV": -4.56, "lower_mark_eV": -6.4, "upper_mark_eV": -2.3}, "V 3d": {"electrons_per_atom": 2.9, "centre_eV": -3.04, "lower_mark_eV": -5.7, "upper_mark_eV": -0.1}, "O 2p": {"electrons_per_atom": 4.9, "centre_eV": -3.24, "lower_mark_eV": -5.8, "upper_mark_eV": -1.3}}, "shares_within_0.3_eV_of_the_valence_band_top_percent": {"V 3d": 71, "O 2p": 23, "Ga 4s": 2, "Nb 4d": 2, "Ga 4p": 1, "the rest": 2}, "shares_within_0.3_eV_of_the_conduction_band_bottom_percent": {"V 3d": 74, "O 2p": 16, "Nb 4d": 8, "Ga 4p": 1, "the rest": 1}, "shares_of_the_highest_filled_state_percent": {"V 3d": 70, "O 2p": 25, "Nb 4d": 1, "Ga 4p": 1, "Ga 4s": 1, "the rest": 2}, "shares_of_the_lowest_empty_state_percent": {"V 3d": 73, "Nb 4d": 13, "O 2p": 11, "Ga 4p": 1, "Ga 4s": 1, "the rest": 1}}, "ground_state": {"method": "r²SCAN+U", "program": "our DFT code", "energy_above_hull_meV_per_atom": 31, "magnetic_order": "antiferromagnetic"}, "notes_on_the_results": {"notes": ["The remaining notes are on the crystal's structure and ground state.", "The electrons with a U may settle in several states, and this is the lowest that a search found in this cell."]}, "run_times": {"this_property": ["Our DFT code, r²SCAN+U single point with density of states (36 atoms, 4×4×4 k-mesh, 9×9×9 k-mesh for the density of states, spin-polarised): 1.8 min on 16 vCPUs (AMD EPYC)."]}}